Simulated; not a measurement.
{"formula": "CrCoSi2", "space_group": "P2_1", "property": "magnetic moments under pressure", "method": {"name": "r²SCAN, from cells of slightly less and more volume with the shape and atoms relaxed, at 0 K", "program": "dft", "known_error": "In our tests of r²SCAN on three strongly magnetic metals, the net moment's fall with pressure was within 12% of the measured one in two of them, but three times too small in YFe₂, and in 29 crystals whose d ln m/d ln V was 1 or more, another meta-GGA found no magnetic order in half, and typically differed by a factor of two in the rest."}, "notes": ["The remaining notes are on the crystal's structure and ground state.", "r²SCAN puts the magnetic metals Cr, Fe and Co too low in energy beside many of their compounds, so one that has been made can seem unstable, most of all where that element is among its competing phases.", "r²SCAN can give a metal moments that are too large, or that the real one lacks, and can choose the wrong order."], "caution": "Some of these results are doubtful; see the notes after them.", "structure": {"cell": {"a": 4.527, "b": 4.415, "c": 4.524, "beta": 90.28}, "sites": [["Cr", "2a", 0.1004, 0, 0.1253], ["Co", "2a", 0.3907, 0.776, 0.6378], ["Si", "2a", 0.094, 0.4817, 0.3588], ["Si", "2a", 0.4146, 0.295, 0.8396]], "relaxed_in": "r²SCAN", "starting_structure": "a calculated one from the Alexandria database"}, "values": {"log_moment_slope_with_log_volume": null, "hydrostatic_bulk_modulus_GPa": 195}, "ground_state": {"method": "r²SCAN", "program": "dft", "energy_above_hull_meV_per_atom": 91, "magnetic_order": "ferromagnetic"}, "notes_on_the_results": {"notes": ["With 2% less and more volume (steps of 0.02 in ln V), and the shape and atoms relaxed, in the same magnetic order, the pressure changes by +4.41 and −3.39 GPa, which is a bulk modulus of 195 GPa. Each 1% of volume changes a by 0.32%, b by 0.38% and c by 0.30%, and the angles too.", "The integral of the spin density's size, which is 0.26 μB per atom, changes by −6.96% when squeezed and by +36.40% when stretched. Those make no single slope, as where the spin state changes. The squeezed side alone gives a d ln m/d ln V of 3.48 and the stretched side 18.20, and neither counts as a result.", "Its elastic constants didn't settle whether the structure is mechanically stable, and these results are for it with its symmetry kept."]}, "run_times": {"this_property": ["r²SCAN relaxation in a fixed cell, 9 runs (8 atoms, 972 k-points, spin-polarised): from 42 s (2 steps) to 2.8 min (4 steps) on 16 vCPUs (Intel Xeon), summing to 17 min."]}}